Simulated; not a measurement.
{"title": "Diffusion of La through Al, by vacancies", "series": ["Guests in Al, on the host's site", "La in elemental metals, on the host's site"], "method": "Plane-wave PAW DFT in our DFT code, in a neutral periodic cell of the ideal crystal, of fixed size, at 0 K, with no zero-point energy or spin–orbit coupling. The learned potential PET-MAD-S 1.6 proposed starting structures, and gives none of the values. r²SCAN relaxed them with quicker settings: a 2×2×2 k-mesh, a smearing of 0.2 eV, coarser grids, larger cores for a host's late metals, and plane waves that fade out around 390 eV. r²SCAN's energies are single points at those structures, on a 9×9×9 mesh (interpolated from a coarser one) with that cutoff at 390 eV and a search for lower electronic and magnetic states, and are extrapolated from a smearing of 0.1 eV to none. PBEsol, RPBE and optB86b-vdW gave single points on the coarse mesh, with spin only where r²SCAN has moments and with those structures stretched to each one's own lattice, and take r²SCAN's correction for the mesh.", "search": "The potential found 3 forms and tried 22 paths between them. r²SCAN then made 5 relaxations, screened the saddles that could matter by single points, and made 4 climbing-image elastic bands, from bent starts. No saddle's vibrations were calculated. The search allows one vacancy, within 5.1 Å of the guest, and at most one host atom on a wrong site, so it leaves out clusters of vacancies. This is diffusion through the perfect lattice, while in a real film grain boundaries are often much faster.", "definitions": "The migration barrier is the highest saddle of the lowest path found on which the guest can travel without end, over the defect's lowest form. The pair has to travel as a whole, so the vacancy must also get round the guest, or leave it and come back. A binding energy is positive where the two attract. The activation energies are the highest saddle over the lone guest on its site, with and without the cost of making the vacancy, and hold at low temperature while few guests are paired. But where a vacancy costs less than the binding energy, most guests on these sites are paired in equilibrium, so the one with equilibrium vacancies counts from the pair, and equals the migration barrier. Clusters aren't allowed for. A guest that prefers another sort of site has to pay that difference too. A removed host atom joins the host. A relaxation volume is by how much the defect would swell a free crystal, and directions are on the conventional cell's three axes.", "known_errors": "Against measurements, the main method's activation energies were 7% off on average (0.23 eV, and at worst 32% too low, for Pt in Pt) for self-diffusion in 9 metals, and 6% off on average (0.22 eV, and at worst 17% too high, for Al in Zr) for 14 solutes in Ni, W, Ti and Zr. Differences between guests in one host were off by 0.28 eV, which is 74% of their mean size, and 10 of the 11 over 0.3 eV had the right sign. That misses our mark for the differences. The barrier wasn't checked apart from the other terms. In tests, a final mesh 1.6 times as dense moved 9 barriers by 0.01 eV on average (0.4% of their size, and 0.03 eV at most), and 21 vacancies' formation energies by 0.03 eV on average (1.4% of their size, and 0.13 eV at most). Cells of twice the size moved 14 barriers by 0.09 eV on average (3.0% of their size, and 0.39 eV at most), and 12 vacancies' formation energies by 0.07 eV on average (2.3% of their size, and 0.29 eV at most). VASP in our DFT code's place moved 7 barriers by 0.01 eV on average (0.3% of their size, and 0.02 eV at most), and 4 vacancies' formation energies by 0.01 eV on average (0.3% of their size, and 0.02 eV at most). The search can miss a lower path or form. Of 53 routes that a test searched again, twice as hard and with other potentials, 4 ended with a saddle or a resting form over 0.1 eV lower, and 2 with one that much higher, by up to 23% of the barrier. Binding energies are less sure in proportion. The denser mesh moved 7 of them by 0.03 eV on average (9% of their size, and 0.06 eV at most), and the larger cells moved 10 by 0.04 eV (10%, and 0.14 eV at most).", "host": {"name": "Al", "structure": "face-centred cubic", "space_group": "Fm-3m (225)", "r²SCAN lattice constants, Å": [3.995, 3.995, 3.995], "r²SCAN bulk modulus, GPa": 91, "supercell": "108 sites, at least 11.98 Å from their images"}, "values": {"migration barrier, eV": {"r²SCAN": 0.82, "PBEsol": 0.65, "RPBE": 0.65, "optB86b-vdW": 0.6}, "vacancy's formation energy, eV": {"r²SCAN": 0.73, "PBEsol": 0.69, "RPBE": 0.55, "optB86b-vdW": 0.52}, "activation energy with equilibrium vacancies, eV": {"r²SCAN": 0.84, "PBEsol": 0.75, "RPBE": 0.65, "optB86b-vdW": 0.6}, "binding energy of the lowest pair, eV": {"r²SCAN": 0.72, "PBEsol": 0.6, "RPBE": 0.63, "optB86b-vdW": 0.62}, "activation energy at a fixed concentration of vacancies, eV": {"r²SCAN": 0.1, "PBEsol": 0.06, "RPBE": 0.02, "optB86b-vdW": -0.02}, "r²SCAN binding energy of a pair 4.89 Å apart, partly with the quicker settings, eV": 0.15, "the path's highest hop that moves the guest": {"in which": "the guest moves 1.6 Å", "its top over the lowest pair, eV": {"r²SCAN": 0.06, "PBEsol": 0.04, "RPBE": 0.01, "optB86b-vdW": -0.01}}, "directions": "That barrier is for travel in all three dimensions.", "agreement": "r²SCAN, PBEsol, RPBE and optB86b-vdW put the migration barrier from 0.60 to 0.82 eV, a spread of 27% of r²SCAN's value."}, "rates": {"about": "Each is log₁₀ of a rate in s⁻¹, as ν exp(−E/kT) with that functional's energy. ν is 4.5 THz, the frequency in a sine-shaped well of the limiting hop's r²SCAN height, length and mass. That leaves out the entropy and the number of equivalent hops, which can add two or more decades, and an error of 0.1 eV is 0.75 decades at 400 °C.", "one pair's passages over the highest saddle": {"100 °C": {"r²SCAN": 1.5, "PBEsol": 3.8, "RPBE": 3.8, "optB86b-vdW": 4.6}, "400 °C": {"r²SCAN": 6.5, "PBEsol": 7.8, "RPBE": 7.8, "optB86b-vdW": 8.2}, "800 °C": {"r²SCAN": 8.8, "PBEsol": 9.6, "RPBE": 9.6, "optB86b-vdW": 9.9}}, "one guest atom's, with equilibrium vacancies": {"100 °C": {"r²SCAN": 1.3, "PBEsol": 2.5, "RPBE": 3.8, "optB86b-vdW": 4.6}, "400 °C": {"r²SCAN": 6.4, "PBEsol": 7.1, "RPBE": 7.8, "optB86b-vdW": 8.2}, "800 °C": {"r²SCAN": 8.7, "PBEsol": 9.1, "RPBE": 9.6, "optB86b-vdW": 9.9}}}, "the lowest form, in r²SCAN": {"form": "The guest is on a site of Al, 0.61 Å from its centre. Empty site: Al (2.2 Å from the guest).", "guest's nearest atoms' distances, Å": {"Al": [2.93, 2.93, 2.93, 2.93, 3.06, 3.06, 3.18, 3.18, 3.18, 3.18, 3.34, 3.47, 3.47]}, "guest's moment, μB": 0.0, "relaxation volume, Å³": 20.4, "atoms around the guest (x y z from it, Å)": "Al -0.56 2.27 1.76; Al 1.76 2.27 -0.56; Al 1.76 -2.27 -0.56; Al -0.56 -2.27 1.76; Al -2.58 0.00 1.64; Al 1.64 0.00 -2.58; Al -0.38 -2.00 -2.45; Al -2.45 2.00 -0.38; Al -0.38 2.00 -2.45; Al -2.45 -2.00 -0.38; Al -2.36 0.00 -2.36; Al -0.45 0.00 3.44; Al 3.44 0.00 -0.45"}, "the highest saddle, in r²SCAN": {"on a hop in which": "an atom of Al moves 2.6 Å", "that atom's nearest atoms' distances, Å": {"Al": [2.58, 2.58, 2.61, 2.66, 3.02, 3.12, 3.13, 3.17], "La": [3.2]}, "guest's nearest atoms' distances, Å": {"Al": [2.94, 2.95, 2.95, 2.97, 3.03, 3.03, 3.1, 3.11, 3.11, 3.11, 3.2, 3.2, 3.56, 3.65]}, "guest's moment, μB": 0.0, "relaxation volume, Å³": 24.7, "atoms around the guest (x y z from it, Å)": "Al 1.87 2.24 -0.38; Al -0.37 2.23 1.89; Al -0.30 -2.24 1.91; Al 1.89 -2.25 -0.42; Al 1.78 0.00 -2.46; Al -2.44 -0.01 1.80; Al -0.26 2.03 -2.33; Al -2.33 -2.03 -0.23; Al -0.26 -2.04 -2.33; Al -2.35 2.02 -0.24; Al -2.27 -0.01 -2.25; Al 2.52 -0.88 1.76"}, "path": {"about": "Energies here are r²SCAN's with the quicker settings, over form A, which is the lowest with the final ones. These hops can be repeated without end, and each round advances the guest by 1.41 Å along [1 -1 0] on average.", "forms": {"A": {"energy, eV": 0.0, "form": "The guest is on a site of Al, 0.61 Å from its centre. Empty site: Al (2.2 Å from the guest)."}, "B": {"energy, eV": 0.57, "form": "The guest is on a site of Al, 0.06 Å from its centre. Empty site: Al (4.8 Å from the guest)."}}, "hops": [{"from": "A", "to": "B", "in which": "an atom of Al moves 2.6 Å", "top, eV": 0.77}, {"from": "B", "to": "A", "in which": "an atom of Al moves 2.6 Å", "top, eV": 0.77}, {"from": "A", "to": "A", "in which": "the guest moves 1.6 Å", "top, eV": 0.14}]}, "run_times": ["r²SCAN relaxation of the perfect supercell, in our DFT code (108 atoms): 19 s on 16 vCPUs (AMD EPYC).", "r²SCAN single points at the full cutoff, on the fine mesh with a search for lower electronic states, and on the coarse mesh, in our DFT code, 6 runs (107 to 108 atoms): 16 to 21 s each on one H100.", "single points in PBEsol, RPBE, optB86b-vdW, in our DFT code, 4 runs (107 to 108 atoms): 7 to 13 s each on one H100.", "relaxations of a reference crystal or molecule in each functional, in our DFT code, 4 runs (1 to 4 atoms): 5 to 22 s each on 8 vCPUs (AMD EPYC, Intel Xeon).", "a search for forms and paths with the learned potential PET-MAD-S 1.6, which only proposes structures (107 atoms): 304 s on 8 vCPUs (AMD EPYC).", "a stretch of the search for the lowest path, which is many r²SCAN relaxations and elastic bands, in our DFT code (107 atoms): 35 s on one H100.", "a search for single sites' forms with the learned potential PET-MAD-S 1.6, which only proposes structures, 2 runs (107 to 108 atoms): 71 to 176 s each on 4 vCPUs (AMD EPYC).", "r²SCAN relaxations of one site, in our DFT code, 2 runs (107 to 108 atoms): 16 to 28 s each on 8 vCPUs (AMD EPYC, AMD EPYC 9755)."]}